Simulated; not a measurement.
{"formula": "UCo4Sn", "space_group": "F-43m", "property": "Mössbauer parameters", "of": {"nucleus": "119Sn"}, "method": {"name": "r²SCAN", "program": "dft", "known_error": "In our tests its isomer shifts missed 27 measured ones by 0.12 mm/s on average, and its splittings were typically a quarter off, and too large for tin(II)."}, "notes": ["The parameters are for atoms at rest. Velocities are for the γ ray of 23.87 keV.", "The hyperfine field rests on the calculated magnetic order, leaves out its orbital and dipolar parts, and isn't given as a value. At Sb in Pd₂MnSb it was 15% too large (Phys. Rev. C 13, OSTI 7362589).", "The isomer shift is against CaSnO₃ or SnO₂, from the density at the nucleus by a straight line that is fitted to the measured shifts of 27 sites. How well it ranks similar crystals hasn't been tested.", "The values leave out spin–orbit coupling.", "The remaining notes are on the crystal's structure and ground state.", "r²SCAN puts the magnetic metals Cr, Fe and Co too low in energy beside many of their compounds, so one that has been made can seem unstable, most of all where that element is among its competing phases.", "A partly filled 5f shell has several states in r²SCAN, and a calculation can end in one that is up to 0.1 eV per atom above the lowest, with another gap and another ranking of the magnetic orders. In our tests, r²SCAN's volumes for metals with moments on uranium ran from 4% too small to 7% too large.", "DFT can miss strong correlation in the 5f bands of uranium, so the real states at the Fermi level may be quite different.", "r²SCAN can give a metal moments that are too large, or that the real one lacks, and can choose the wrong order."], "caution": "The crystal's structure or ground state is in some doubt; see the notes after the results.", "structure": {"cell": {"a": 7.051}, "sites": [["U", "4a", 0, 0, 0], ["Co", "16e", 0.6255, 0.6255, 0.6255], ["Sn", "4c", 0.25, 0.25, 0.25]], "relaxed_in": "r²SCAN", "starting_structure": "a calculated one from the Materials Project"}, "values": {"sites": {"Sn": {"isomer_shift_mm_per_s": 1.6, "quadrupole_splitting_mm_per_s": 0, "contact_hyperfine_field_T": null}}}, "ground_state": {"method": "r²SCAN", "program": "dft", "energy_above_hull_meV_per_atom": 98, "magnetic_order": "ferrimagnetic"}, "notes_on_the_results": {"notes": ["At Sn the calculation gives a contact hyperfine field of +66.9 T, counted as positive along the crystal's net spin moment.", "By Löwdin's projections, Sn's valence shell holds 1.28 s and 2.97 p electrons. These counts move charge from anions to cations, so they compare only between sites with like neighbours, and to about 0.03 electron. In a few test crystals an s electron was worth about +3.6 mm/s of shift, and a p electron −0.4.", "The remaining notes are on the crystal's structure and ground state.", "The ground state's moments on uranium are the spins alone, without the orbital moments that spin–orbit coupling brings. The real moments on uranium, and their order, may be quite different, and in many such metals they vanish."]}, "run_times": {"this_property": ["r²SCAN single point with electric field gradients (6 atoms, 17×17×17 k-mesh, spin-polarised): 43 s on 16 vCPUs (AMD EPYC).", "r²SCAN single point with electric field gradients (6 atoms, 13×13×13 k-mesh, spin-polarised): 1.8 min on 4 vCPUs (AMD EPYC).", "r²SCAN single point (6 atoms, 1,024 k-points, spin-polarised): 43 s on 4 vCPUs (AMD EPYC).", "Together these used 21 vCPU-minutes."]}}